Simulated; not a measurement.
{"material": "amorphous Ge₁₄Si₁₄As₈Te₆₄", "family": "selector and phase-change alloys", "design": {"base": "Te", "second": "As", "second_percent": 8, "third": "Ge", "third_percent": 14, "fourth": "Si", "fourth_percent": 14}, "nominal_atomic_percent": {"As": 8.0, "Ge": 14.0, "Si": 14.0, "Te": 64.0}, "method": "One cell of this glass, which learned potentials quenched from the melt and DFT then relaxed. One cell's values scatter about the glass's. The melts were cooled under a load, which was chosen to bring six trial glasses near their measured densities. So fast a quench leaves more disorder than a real glass has, and the composition may really crystallise or unmix. VASP then calculated the cells in r²SCAN+rVV10 at one k-point, without spin. A cell counts as relaxed if no force is over 0.15 eV/Å. A learned potential proposes how the ions follow a strain or a field, and directions in which it slides are pinned. That can leave one cell's modulus a fifth too high. The moduli are Voigt's averages, an upper bound. Neighbours are counted within 0.4 Å of the sum of their covalent radii but not across four-membered rings, and their means are over the atoms. The mean bond length averages each kind of bond's median. The formation energy is from the elements' crystals and molecules, whose runs had their own cutoff and k-meshes, with no correction. The electrons' responses are plain r²SCAN's. The spectrum is of independent electrons on a finer mesh, with the empty bands raised by HSE06's shift. Tauc's line is fitted where α is 100,000 to 400,000 per cm. The index is at 1550 nm, from that spectrum alone. The index leaves out the defects' absorption, below the Tauc gap or under 0.25 eV in r²SCAN. A nearly gapless cell's index can be a fifth from the others'.", "check_against_measurements": {"summary": "Against measurements on chalcogenide films and glasses, this method's mean error, and its root-mean-square error in a change, were: density 3% low and 4% (32 cases, and 1 with no value); Young's modulus 14% low and 20% (32 cases); index 7% high and 11% (18 cases); dielectric constant κ 4% high and 24% (8 cases, and 2 with no value); Tauc gap 22% low and 29% (27 cases). Over amorphous materials of all sorts, they were 1% high and 2% for 50 bond lengths, and 1% high and 13% for 53 coordination numbers. Between like materials the Tauc gap did no better than predicting no change. There were too few cases to judge dielectric constant κ. No formation energy or thermal conductivity was compared.", "properties": {"density": {"bar": "met", "least_change_taken_as_resolved": "10%"}, "Young's modulus": {"bar": "missed, with an error in a change of 20%, against a bar of 13% and 44% for predicting no change", "least_change_taken_as_resolved": "22%"}, "refractive index": {"bar": "missed, with an error in a change of 11%, against a bar of 3.5% and 22% for predicting no change", "least_change_taken_as_resolved": "13%"}, "mean bond length": {"bar": "missed, with an error in a change of 2.7% among films, against a bar of 2% and 22% for predicting no change", "least_change_taken_as_resolved": "4%"}, "mean coordination number": {"bar": "missed, with an error in a change of 13% (15% among films), against a bar of 10% and 69% for predicting no change", "least_change_taken_as_resolved": "17%"}}, "failed": {"Tauc gap, between like materials": "an error in a change of 29%, against a bar of 9% and 24% for predicting no change"}}, "atoms_in_the_cell": {"As": 8, "Ge": 14, "Si": 14, "Te": 64}, "density_g_per_cm3": 4.984, "youngs_modulus_gpa": 22.753, "mean_coordination": 2.66, "mean_bond_length_angstrom": 2.602, "formation_energy_ev_per_atom": 0.054, "bulk_modulus_gpa": 16.729, "shear_modulus_gpa": 8.935, "failures": [], "structure_from_the_learned_potential": {"cubic_cell_side_angstrom": 14.997, "positions_angstrom": {"As": [[0.248, 10.696, 5.204], [7.267, 1.325, 5.272], [11.23, 0.772, 10.586], [13.475, 11.366, 13.783], [1.309, 6.378, 11.342], [5.013, 0.436, 4.673], [8.512, 3.531, 11.39], [9.922, 3.072, 3.138]], "Ge": [[4.609, 7.884, 10.811], [14.579, 10.119, 2.879], [10.021, 3.585, 0.693], [8.717, 13.861, 8.71], [1.021, 13.373, 0.555], [11.635, 6.418, 12.666], [11.098, 1.918, 8.317], [5.584, 12.187, 10.211], [13.311, 3.089, 14.47], [14.04, 8.928, 6.423], [6.832, 10.613, 1.05], [1.996, 8.15, 4.49], [1.705, 6.947, 8.934], [1.755, 1.941, 13.977]], "Si": [[13.718, 12.41, 5.802], [3.516, 1.43, 6.282], [3.006, 12.776, 12.295], [8.894, 4.872, 6.896], [5.625, 13.534, 5.95], [3.017, 4.926, 12.193], [11.755, 9.569, 11.809], [8.082, 14.83, 3.645], [7.566, 3.081, 3.7], [8.122, 4.563, 14.58], [2.692, 4.466, 6.001], [0.01, 14.795, 7.604], [11.679, 10.522, 0.16], [10.723, 2.644, 11.917]], "Te": [[14.058, 12.549, 8.296], [2.616, 14.657, 7.895], [12.449, 8.869, 1.916], [6.739, 10.381, 8.293], [3.247, 5.287, 14.67], [14.019, 12.615, 2.047], [8.735, 0.024, 11.045], [13.693, 4.167, 3.555], [5.597, 9.101, 14.284], [2.395, 14.874, 2.159], [7.476, 8.456, 6.288], [4.758, 11.586, 2.316], [3.774, 0.61, 14.916], [2.474, 8.505, 12.171], [1.004, 14.072, 11.454], [5.779, 2.787, 1.961], [14.237, 1.626, 9.024], [14.367, 7.081, 4.663], [8.467, 2.85, 8.257], [5.346, 5.478, 11.452], [14.948, 8.861, 8.863], [2.424, 11.492, 14.39], [6.918, 2.723, 13.434], [4.522, 3.422, 7.439], [9.172, 11.315, 9.14], [6.158, 14.405, 8.313], [9.345, 7.317, 1.881], [11.984, 5.289, 0.404], [2.997, 11.555, 10.094], [13.65, 1.848, 1.94], [11.312, 5.558, 6.555], [8.102, 6.726, 8.386], [8.902, 5.956, 12.572], [8.227, 9.518, 3.015], [10.49, 0.506, 3.17], [6.927, 0.15, 1.365], [10.773, 1.523, 14.234], [8.14, 12.575, 14.864], [7.748, 12.623, 4.873], [12.602, 3.176, 6.086], [12.549, 4.216, 11.351], [3.584, 12.035, 6.101], [1.051, 3.808, 0.672], [14.417, 14.747, 5.127], [4.094, 7.756, 8.245], [11.004, 8.02, 10.064], [11.499, 11.591, 4.92], [7.276, 5.228, 4.968], [10.5, 14.667, 7.058], [10.053, 9.273, 13.691], [3.495, 5.941, 4.133], [11.56, 9.639, 6.91], [5.316, 13.759, 12.378], [12.013, 12.068, 11.682], [6.918, 5.961, 1.275], [6.494, 9.529, 11.62], [2.319, 2.594, 11.534], [14.791, 0.096, 13.793], [4.759, 9.961, 4.536], [1.694, 2.434, 4.867], [13.97, 8.953, 12.873], [0.785, 5.0, 7.546], [1.603, 8.852, 1.895], [10.652, 12.642, 1.093]]}}, "structure_relaxed_by_dft": {"cubic_cell_side_angstrom": 15.022, "positions_angstrom": {"As": [[0.113, 10.799, 5.225], [7.328, 1.39, 5.269], [11.903, 0.715, 10.023], [13.453, 11.296, 13.945], [1.275, 6.304, 11.33], [5.056, 0.507, 4.689], [8.809, 2.673, 11.239], [10.125, 2.919, 2.99]], "Ge": [[4.584, 7.822, 10.884], [14.297, 10.342, 2.916], [10.131, 3.422, 0.478], [8.746, 13.942, 8.917], [0.834, 13.363, 0.669], [11.682, 6.285, 12.714], [10.924, 1.91, 8.011], [5.607, 12.346, 10.237], [13.419, 3.185, 14.491], [13.991, 9.121, 6.662], [6.404, 10.466, 1.005], [1.674, 8.354, 4.392], [1.722, 6.931, 8.961], [1.863, 1.951, 14.14]], "Si": [[13.692, 12.6, 5.854], [3.58, 1.591, 6.24], [3.071, 12.845, 12.458], [8.91, 5.009, 6.634], [5.629, 13.65, 6.033], [3.032, 4.944, 12.27], [12.005, 9.401, 11.777], [8.125, 14.809, 3.727], [7.77, 3.017, 3.568], [8.323, 4.404, 14.223], [2.596, 4.607, 6.048], [0.077, 14.942, 7.694], [11.524, 10.43, 0.101], [11.185, 2.337, 11.686]], "Te": [[14.053, 12.733, 8.364], [2.658, 15.002, 8.027], [12.242, 8.92, 2.043], [6.778, 10.431, 8.371], [3.255, 5.371, 14.737], [13.709, 12.814, 2.111], [8.9, 14.873, 11.323], [13.979, 4.409, 3.515], [4.93, 9.158, 14.267], [2.293, 14.814, 2.28], [7.849, 8.707, 6.457], [4.488, 11.54, 2.523], [3.77, 0.452, 0.061], [2.327, 8.547, 12.018], [1.056, 14.045, 11.612], [6.028, 2.673, 1.8], [14.3, 1.722, 9.291], [14.173, 7.268, 4.803], [8.545, 3.115, 8.249], [5.402, 5.442, 11.583], [0.465, 9.214, 8.804], [2.442, 11.542, 14.521], [7.191, 2.343, 13.383], [4.55, 3.636, 7.349], [9.036, 11.424, 9.647], [6.176, 14.519, 8.419], [9.28, 7.374, 1.721], [11.951, 5.369, 0.322], [2.984, 11.779, 10.161], [13.677, 2.081, 1.985], [11.367, 5.628, 6.533], [8.018, 6.645, 8.301], [9.089, 5.571, 12.125], [7.572, 9.12, 2.913], [10.589, 0.343, 3.312], [6.985, 0.022, 1.442], [11.174, 1.371, 14.125], [7.832, 12.178, 14.606], [7.632, 12.575, 4.899], [12.412, 3.134, 6.021], [12.814, 4.197, 11.373], [3.53, 12.193, 6.288], [1.141, 3.836, 0.819], [14.567, 14.896, 5.196], [4.187, 7.562, 8.299], [11.548, 7.998, 9.771], [11.513, 11.846, 4.965], [7.366, 5.265, 4.62], [10.235, 14.623, 6.926], [10.152, 9.031, 13.533], [3.476, 6.362, 4.463], [11.6, 9.868, 7.512], [5.364, 13.876, 12.429], [12.28, 11.909, 11.649], [7.022, 5.976, 0.679], [6.311, 9.571, 11.841], [2.511, 2.552, 11.692], [14.854, 0.196, 13.911], [4.438, 9.955, 4.784], [1.753, 2.588, 4.788], [14.089, 8.852, 13.143], [0.667, 5.032, 7.579], [1.281, 8.998, 1.852], [10.168, 12.396, 1.001]]}}, "run_times": ["melt and quench on a learned NEP in LAMMPS, and an anneal on PET-MAD-S 1.6, 6 runs (100 atoms): 923 to 1,061 s each on 4 vCPUs (AMD EPYC).", "r²SCAN+rVV10 relaxation in VASP, 6 runs (100 atoms): 734 to 1,458 s each on 16 vCPUs (AMD EPYC, Intel Xeon).", "r²SCAN response to a field in VASP (100 atoms): 1,736 s on 16 vCPUs (Intel Xeon).", "r²SCAN+rVV10 force constants in VASP (100 atoms): 602 s on 16 vCPUs (Intel Xeon).", "r²SCAN+rVV10 elastic constants in VASP, 6 runs (100 atoms): 792 to 1,530 s each on 16 vCPUs (AMD EPYC, Intel Xeon).", "HSE06 levels in VASP, 4 runs (100 atoms): 201 to 305 s each on 16 vCPUs (AMD EPYC, Intel Xeon).", "r²SCAN optical spectrum in VASP, 4 runs (100 atoms): 690 to 910 s each on 16 vCPUs (AMD EPYC).", "r²SCAN response to a field in VASP, with no result, 3 runs: 100 to 182 s each on 16 vCPUs (AMD EPYC)."]}